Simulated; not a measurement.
{"material": "amorphous Si₅₂Ge₃₄Al₁₄ oxide", "nominal_atomic_percent": {"Al": 4.78, "Ge": 11.6, "O": 65.87, "Si": 17.75}, "how_its_cells_were_made": "The learned potential PET-MAD-S 1.6 cooled 6 melts of about 100 atoms (starting temperature 3900 to 4400 K) at 86 to 96 K/ps, with its pressure corrected to DFT's, to 45% of their starting temperature, and then to 300 K in a few ps. VASP, in r²SCAN+rVV10 without spin, then relaxed each glass's atoms and volume at 0 K. Springs kept the hot anions from pairing. So fast a quench leaves more disorder than a real glass has, and the composition may really crystallise or unmix.", "cell": "Number 1 of 6. One cell's values scatter about the glass's.", "atoms_in_the_cell": {"Al": 4, "Ge": 12, "O": 66, "Si": 18}, "structure": {"method": "A learned potential's quench, last relaxed in r²SCAN+rVV10 by our DFT code.", "cubic_cell_side_angstrom": 11.315, "positions_angstrom": {"Al": [[7.83, 9.07, 8.6], [3.65, 6.93, 6.14], [5.54, 8.16, 4.53], [3.28, 3.72, 5.7]], "Ge": [[9.12, 6.97, 6.61], [6.38, 9.99, 10.55], [2.61, 5.41, 3.31], [10.23, 7.03, 9.66], [1.13, 6.26, 7.52], [11.17, 9.97, 10.83], [4.51, 4.67, 9.65], [2.75, 8.35, 3.05], [9.94, 9.66, 2.38], [6.67, 5.57, 5.81], [7.88, 0.5, 6.92], [7.32, 10.66, 4.06]], "O": [[11.31, 5.93, 8.86], [10.38, 8.0, 1.97], [8.12, 0.46, 5.17], [1.58, 0.69, 4.48], [2.8, 6.0, 7.42], [6.19, 9.7, 4.92], [0.95, 2.59, 9.04], [0.52, 5.55, 6.04], [9.37, 5.26, 6.54], [9.87, 6.27, 11.16], [2.96, 2.98, 4.17], [6.1, 9.33, 0.8], [4.94, 1.45, 1.02], [4.67, 4.4, 0.05], [3.71, 8.19, 4.56], [6.1, 8.65, 9.23], [2.21, 2.94, 6.79], [1.02, 9.64, 5.52], [10.91, 3.18, 6.79], [3.05, 5.4, 5.02], [3.67, 8.52, 10.09], [10.38, 4.1, 4.35], [8.39, 3.18, 2.83], [11.16, 11.27, 9.67], [1.39, 3.34, 0.12], [10.39, 8.7, 9.93], [6.77, 1.83, 7.24], [6.56, 4.75, 1.83], [3.97, 0.74, 3.32], [7.09, 4.69, 4.41], [1.88, 9.84, 3.04], [3.24, 1.76, 10.29], [4.95, 6.28, 9.17], [7.52, 10.17, 7.33], [7.98, 7.46, 1.15], [9.29, 0.91, 7.9], [4.11, 5.45, 2.43], [3.42, 8.4, 1.43], [10.77, 10.54, 3.64], [10.31, 10.54, 0.91], [8.35, 9.64, 3.04], [1.81, 1.82, 2.15], [0.95, 8.01, 7.51], [4.9, 3.54, 6.27], [10.49, 9.96, 7.45], [0.55, 0.82, 7.27], [6.52, 0.23, 2.77], [1.76, 6.95, 3.15], [8.86, 7.48, 8.36], [7.58, 7.11, 5.87], [6.06, 7.74, 2.96], [5.55, 6.78, 0.6], [6.93, 4.63, 7.23], [10.25, 8.0, 5.81], [5.44, 3.4, 8.91], [2.83, 4.28, 9.45], [1.43, 4.47, 2.51], [10.75, 3.09, 1.9], [8.04, 9.99, 10.08], [5.42, 0.07, 10.15], [4.21, 8.12, 7.4], [1.36, 9.18, 11.21], [3.36, 10.76, 0.24], [5.78, 2.68, 3.22], [9.55, 5.5, 2.29], [5.29, 6.6, 5.49]], "Si": [[4.62, 7.86, 8.92], [0.04, 8.94, 6.56], [9.79, 3.99, 2.83], [6.92, 3.8, 3.08], [5.18, 5.35, 1.24], [9.44, 6.81, 1.35], [5.31, 1.26, 2.59], [10.69, 0.11, 8.12], [1.04, 3.16, 1.66], [0.98, 10.55, 4.18], [6.01, 3.26, 7.39], [0.88, 2.4, 7.43], [4.22, 0.73, 11.08], [2.59, 1.57, 3.56], [6.44, 7.86, 1.43], [2.97, 9.21, 0.08], [2.13, 2.95, 10.07], [10.64, 4.47, 5.88]]}}, "density": {"method": "The volume that VASP's r²SCAN+rVV10 gave after the learned potential's quench.", "known_error": "It was 4% from the measured density (root mean square) in 45 oxide glasses and dense films.", "g_per_cm3": 2.91}, "thermal_conductivity": {"method": "Calculated by the harmonic theory of Allen and Feldman, in r²SCAN+rVV10 without spin, by our plane-wave PAW DFT code. That relaxed the cell's atoms again at its volume, to 0.003 eV/Å, and found its force constants by perturbation theory, at 500 eV and Γ. They were interpolated to 4×4×4 wavevectors, with the long-ranged forces of the Born charges. A mode's diffusivity sums its couplings to the others by the heat flux, and we gave that sum's delta function a Gaussian's standard deviation of 1.4 meV, which is four spacings of the lower half of the modes. The modes have Bose–Einstein statistics, and the structure is frozen at every temperature. Anharmonicity, the long free paths of sound waves, any electrons' heat and a film's interfaces are left out.", "known_error": "It usually reads low, and it failed its check on films. For about 55 bulk oxide glasses at room temperature, it gave a median 0.8 of the measured value, and 0.65 to 1.1 for eight in ten. About a quarter of those were measured as diffusivities, which we multiplied by our own heat capacities. For 19 oxide and nitride films the median was 0.8 too, but that range was 0.5 to 1.6, and it predicted the changes between one laboratory's films no better than assuming none. In–Zn and In–Ga–Zn oxides read 0.45 to 0.75, and no oxide of Hf or Zr could be checked. Other temperatures are nearly unchecked, and the cold values can be much lower still, as Si₃N₄'s was at 100 K.", "at_300_k_w_per_m_k": 0.827, "along_x_y_and_z_at_300_k_w_per_m_k": [0.799, 0.756, 0.926], "by_temperature_w_per_m_k": {"100 K": 0.466, "150 K": 0.618, "200 K": 0.714, "250 K": 0.779, "300 K": 0.827, "400 K": 0.892, "500 K": 0.932, "600 K": 0.959}}, "dielectric_response": {"method": "Perturbation theory in r²SCAN+rVV10 by our DFT code, on a shifted 2×2×2 mesh, with the ions' part from the harmonic modes at Γ. One soft mode can dominate that part in a cell.", "known_error": "These weren't themselves checked against measurements. In 356 oxide cells both constants were a median 2% above those of a method in VASP, whose static constant erred by about 25% against measured oxides. That one was 1.6 to 1.8 times too high for five of nine films with much La or Zr, and only 0.4 to 0.6 of the four highest measured constants, those of Nb₂O₅, SrTa₂O₆, LaLuO₃ and a bismuth borate.", "electronic_dielectric_constant": 2.42, "static_dielectric_constant": 5.14, "mean_born_charges_e": {"Al": 2.77, "Ge": 3.2, "O": -1.66, "Si": 3.34}}, "run_times": ["r²SCAN+rVV10 relaxation, perturbation theory with a field and Allen–Feldman sums in our DFT code (100 atoms): 519 s on 16 vCPUs (AMD EPYC)."]}